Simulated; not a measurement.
{"formula": "La2Rh4Sb3", "space_group": "Cmce", "property": "plasma frequency and Fermi velocity", "method": {"name": "r²SCAN", "program": "The DFT code and BoltzTraP2 26.3.1", "known_error": "In our tests on 28 metals, its plasma frequencies missed the measured ones by 13% in the median and were mostly too high, most of all in the magnets Fe and FeSn, at 1.7 and 2.6 times the measured."}, "notes": ["BoltzTraP2 interpolated the bands from 662 irreducible k-points. The sums over the Fermi surface are at 300 K, without spin–orbit coupling. The plasma frequency is Drude's, unscreened. All electrons are taken to have one mean free path λ, which isn't calculated. Correlations that make electrons heavier are left out."], "values": {"plasma_frequency_eV": 2.47, "rms_fermi_velocity_1e5_m_per_s": 2.73, "resistivity_times_mean_free_path_1e-16_ohm_m2": 23.9, "lowest_plasma_frequency_eV": 2.09, "highest_plasma_frequency_eV": 2.81, "resistivity_times_mean_free_path_along_best_axis_1e-16_ohm_m2": 19.4, "resistivity_times_mean_free_path_along_worst_axis_1e-16_ohm_m2": 33.2}, "structure": {"cell": {"a": 6.232, "b": 16.166, "c": 7.373}, "sites": [["La", "8f", 0, 0.1028, 0.4219], ["Rh", "8e", 0.25, 0.4266, 0.25], ["Rh", "8f", 0, 0.1723, 0.0147], ["Sb", "4a", 0, 0, 0], ["Sb", "8e", 0.25, 0.2611, 0.25]], "relaxed_in": "r²SCAN", "starting_structure": "a calculated one from the Alexandria database"}, "ground_state": {"method": "r²SCAN", "program": "dft", "energy_above_hull_meV_per_atom": 44, "magnetic_order": "none"}, "notes_on_the_results": {"notes": ["The plasma frequency is 2.81 eV along a, 2.46 along c and 2.09 along b, with a root mean square of 2.47. On their own k-mesh, these sums have 0.65 states per eV and atom at the Fermi level.", "The resistivity times λ is 19.4 × 10⁻¹⁶ Ω m² along a, 22.9 along c and 33.2 along b, with a harmonic mean of 23.9."]}, "run_times": {"this_property": ["r²SCAN single point with band energies, 7 runs (18 atoms, 120 k-points): from 24 s (bands at 50 k-points) to 96 s (bands at 320 k-points) on 16 vCPUs, summing to 7.6 min.", "BoltzTraP2, band interpolation and Boltzmann transport, 4 runs (18 atoms, 8 bands): from 3 s (116 irreducible k-points) to 5 s (662 irreducible k-points) on 4 vCPUs (AMD EPYC), summing to 15 s.", "Together these used 2.0 vCPU-hours."]}}